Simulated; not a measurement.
{"formula": "Fe6Ga2Al", "space_group": "C2/m", "property": "magnetocrystalline anisotropy and orbital moments", "method": {"name": "r²SCAN with spin–orbit coupling, in the projected form, by second variation, summed by tetrahedra, without the spins' canting", "program": "dft", "known_error": "On 20 ferromagnetic metals in our tests, given their measured structures and orders, it had the measured easy direction for 16 and the anisotropy constant within a factor of two for 10, but another order can reverse its sign. r²SCAN has no unique form for spins that can tilt. On 60 random magnets with small cells, in the DFT code but with smearing, older PAW data and coarser k-meshes, the spin–orbit part in its multicollinear form, which we trust less, differed from the projected form's by a median of 21%, and had the other sign for 6."}, "notes": ["The anisotropy field is 2K/M, the magnetic hardness is √(K/μ₀M²), and the bound on the energy product is for a coercivity as large as that field.", "The anisotropy is for 0 K, and includes the dipolar energy. We haven't tested the orbital moments against measurements.", "An element's sites are numbered as they come in the structure.", "The remaining notes are on the crystal's structure and ground state.", "r²SCAN puts the magnetic metals Cr, Fe and Co too low in energy beside many of their compounds, so one that has been made can seem unstable, most of all where that element is among its competing phases.", "r²SCAN can give a metal moments that are too large, or that the real one lacks, and can choose the wrong order."], "structure": {"cell": {"a": 4.493, "b": 13.126, "c": 4.317, "beta": 117.72}, "sites": [["Fe", "4i", 0.3528, 0, 0.1753], ["Fe", "8j", 0.1578, 0.3318, 0.3321], ["Ga", "4g", 0, 0.1601, 0], ["Al", "2c", 0, 0, 0.5]], "relaxed_in": "r²SCAN", "starting_structure": "a calculated one from the Alexandria database"}, "values": {"anisotropy_constant_MJ_per_m3": 0.27, "anisotropy_energy_meV_per_magnetic_atom": 0.031, "easy_axis": "[−0.23 0 1]", "hard_axis": "[302]", "direction_is_clear_of_the_k_point_error": true, "anisotropy_field_T": 0.43, "magnetic_hardness_parameter": 0.37, "bound_on_the_energy_product_kJ_per_m3": 388, "spin_magnetisation_T": 1.57, "orbital_moments_μB": {"spins along [−0.23 0 1]": {"Fe1": 0.063, "Fe2": 0.059, "Ga": -0.002, "Al": -0.002}, "spins along b": {"Fe1": 0.055, "Fe2": 0.058, "Ga": -0.003, "Al": -0.002}}}, "ground_state": {"method": "r²SCAN", "program": "dft", "energy_above_hull_meV_per_atom": 35, "magnetic_order": "ferromagnetic"}, "notes_on_the_results": {"notes": ["Spin–orbit coupling is added to the collinear state by second variation. In r²SCAN the spin moments within atomic spheres are Fe1 2.64, Fe2 2.70, Ga −0.10, Al −0.12 μB.", "The easiest direction is [−0.23 0 1]. Spins along b cost 0.0312 meV per magnetic atom more, and along [302], the hardest, 0.0390. The barrier between the first two is K = 0.266 MJ/m³, to within about 0.014 from the k-points and how they are summed.", "In meV per magnetic atom, the energy along b less that along [−0.23 0 1] is made of +0.0285 from spin–orbit coupling in second variation with smearing, +0.0021 from removing the smearing and +0.0006 from the dipolar fields between the atoms (without a sample's shape). Half the change in each element's spin–orbit energy is Fe +0.0288, Ga −0.0001, Al −0.0001. That splits what two elements cause together equally between them, and would add up to the first part if second order were exact.", "Orbital moments are means over a site's atoms, projected on orthogonalised (Löwdin) atomic orbitals, in second variation, and positive where parallel to the atom's spin.", "The dipolar part is summed over the spin density of the run without spin–orbit coupling. It leaves out each atom's field on itself, taking an atom to be all the points that lie nearest to it.", "In its projected form, r²SCAN sees the spin density only along the direction that is being tested, so a tilt of the spins away from that direction has no exchange field. Symmetry lets the spins cant when they lie along some of these directions. The projected form leaves out the energy of that canting, which can exceed the whole anisotropy, and reverse its sign.", "The finest k-mesh has 3,000 points. The directions' energies are summed on it by tetrahedra, which have no smearing but converge more slowly with the k-mesh. The density, the spin and orbital moments and the elements' shares have a Gaussian smearing of 0.1 eV. The PAW data and the cutoff, of 561 eV, are the defaults of the DFT code."]}, "run_times": {"this_property": ["r²SCAN single point (9 atoms, 375 k-points, spin-polarised): 43 s on 8 vCPUs (Intel Xeon).", "NumPy and SciPy, dipolar sum over the spin density: 6 s on 8 vCPUs (Intel Xeon).", "r²SCAN single point with force-theorem magnetic anisotropy, continued from the converged state (9 atoms, 375 k-points, 3,000-point k-mesh for the non-self-consistent bands, spin-polarised): 8.2 min on 8 vCPUs (Intel Xeon).", "Together these used 72 vCPU-minutes."]}}